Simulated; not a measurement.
{"material": "amorphous Si₆₆Zr₁₉La₁₅ oxynitride with 16% N", "nominal_atomic_percent": {"La": 5.39, "N": 10.25, "O": 53.81, "Si": 23.72, "Zr": 6.83}, "how_its_cells_were_made": "The learned potential PET-MAD-S 1.6 cooled 6 melts of about 101 atoms (starting temperature 3800 to 4200 K) at 83 to 92 K/ps, with its pressure corrected to DFT's, to 45% of their starting temperature, and then to 300 K in a few ps. VASP, in r²SCAN+rVV10 without spin, then relaxed each glass's atoms and volume at 0 K. Springs kept the hot anions from pairing. So fast a quench leaves more disorder than a real glass has, and the composition may really crystallise or unmix.", "cell": "Number 4 of 6. One cell's values scatter about the glass's.", "atoms_in_the_cell": {"La": 5, "N": 11, "O": 55, "Si": 24, "Zr": 8}, "structure": {"method": "A learned potential's quench, last relaxed in r²SCAN+rVV10 by our DFT code.", "cubic_cell_side_angstrom": 11.217, "positions_angstrom": {"La": [[2.53, 5.35, 1.86], [6.14, 0.67, 7.63], [10.42, 10.3, 2.52], [2.61, 9.18, 3.8], [5.55, 2.7, 0.2]], "N": [[3.16, 3.71, 0.06], [10.52, 10.95, 0.13], [8.71, 4.23, 2.16], [9.2, 4.79, 9.42], [10.16, 3.98, 5.4], [8.11, 10.7, 2.34], [3.35, 2.08, 4.41], [10.07, 6.67, 5.39], [6.3, 4.9, 0.02], [0.52, 2.5, 4.28], [8.75, 8.0, 7.5]], "O": [[6.93, 6.65, 9.17], [9.96, 2.61, 10.71], [2.27, 6.5, 10.9], [6.58, 9.53, 6.48], [6.23, 3.52, 3.26], [2.31, 6.14, 7.95], [6.64, 4.03, 8.7], [10.67, 5.04, 0.47], [10.41, 1.77, 1.74], [5.5, 7.32, 5.19], [9.87, 1.24, 6.0], [10.85, 6.8, 8.16], [3.9, 5.89, 3.49], [3.58, 1.07, 0.62], [2.78, 2.96, 8.09], [5.94, 7.6, 0.25], [10.89, 9.11, 6.52], [4.37, 7.81, 7.74], [0.64, 5.44, 3.73], [8.97, 2.07, 3.73], [6.46, 9.26, 3.89], [0.39, 8.25, 3.69], [0.71, 4.11, 9.62], [8.41, 6.47, 0.48], [2.78, 0.07, 9.3], [8.41, 2.58, 7.75], [1.31, 0.09, 6.98], [5.16, 1.43, 9.48], [8.33, 5.17, 7.02], [10.8, 1.61, 8.47], [2.7, 7.92, 1.77], [7.77, 1.88, 1.27], [8.61, 0.07, 7.91], [1.16, 1.7, 10.94], [5.62, 9.92, 9.13], [6.72, 6.06, 2.41], [1.95, 2.54, 2.13], [5.71, 0.89, 2.44], [4.56, 4.97, 5.9], [5.3, 2.24, 6.21], [4.25, 9.74, 5.2], [0.24, 10.01, 8.93], [6.27, 0.03, 0.16], [3.63, 8.84, 10.61], [9.94, 6.65, 2.55], [4.56, 5.65, 9.35], [7.84, 5.2, 4.55], [2.96, 7.14, 5.57], [2.03, 8.75, 7.36], [9.85, 8.47, 10.39], [1.04, 8.93, 0.03], [1.5, 0.1, 3.32], [1.81, 4.34, 5.78], [8.94, 9.91, 4.63], [6.91, 0.46, 4.83]], "Si": [[10.46, 4.11, 10.28], [2.41, 8.07, 0.18], [10.28, 7.55, 6.87], [0.57, 4.15, 4.83], [8.21, 4.12, 8.25], [10.99, 9.61, 10.44], [10.89, 6.82, 3.87], [7.3, 4.72, 3.12], [1.89, 1.69, 3.59], [10.79, 1.37, 0.16], [2.48, 2.27, 0.6], [9.45, 5.58, 1.41], [6.74, 6.33, 0.79], [6.99, 0.4, 1.53], [9.06, 5.25, 5.59], [4.28, 6.27, 5.0], [7.54, 10.46, 3.9], [9.51, 1.4, 7.59], [6.1, 5.27, 9.62], [10.13, 2.35, 4.84], [0.87, 9.84, 7.45], [2.92, 7.41, 7.21], [8.99, 2.53, 2.15], [5.64, 8.93, 5.26]], "Zr": [[2.57, 4.91, 9.5], [3.51, 3.33, 6.19], [1.59, 1.39, 8.58], [9.1, 6.97, 9.3], [5.46, 1.85, 4.18], [4.39, 10.97, 10.42], [5.29, 8.02, 9.49], [8.57, 9.72, 6.62]]}}, "density": {"method": "The volume that VASP's r²SCAN+rVV10 gave after the learned potential's quench.", "known_error": "It was 4% from the measured density (root mean square) in 45 oxide glasses and dense films.", "g_per_cm3": 3.69}, "thermal_conductivity": {"method": "Calculated by the harmonic theory of Allen and Feldman, in r²SCAN+rVV10 without spin, by our plane-wave PAW DFT code. That relaxed the cell's atoms again at its volume, to 0.003 eV/Å, and found its force constants by perturbation theory, at 500 eV and Γ. They were interpolated to 4×4×4 wavevectors, with the long-ranged forces of the Born charges. A mode's diffusivity sums its couplings to the others by the heat flux, and we gave that sum's delta function a Gaussian's standard deviation of 1.3 meV, which is four spacings of the lower half of the modes. The modes have Bose–Einstein statistics, and the structure is frozen at every temperature. Anharmonicity, the long free paths of sound waves, any electrons' heat and a film's interfaces are left out.", "known_error": "It usually reads low, and it failed its check on films. For about 55 bulk oxide glasses at room temperature, it gave a median 0.8 of the measured value, and 0.65 to 1.1 for eight in ten. About a quarter of those were measured as diffusivities, which we multiplied by our own heat capacities. For 19 oxide and nitride films the median was 0.8 too, but that range was 0.5 to 1.6, and it predicted the changes between one laboratory's films no better than assuming none. In–Zn and In–Ga–Zn oxides read 0.45 to 0.75, and no oxide of Hf or Zr could be checked. Other temperatures are nearly unchecked, and the cold values can be much lower still, as Si₃N₄'s was at 100 K.", "at_300_k_w_per_m_k": 0.717, "along_x_y_and_z_at_300_k_w_per_m_k": [0.707, 0.688, 0.756], "by_temperature_w_per_m_k": {"100 K": 0.364, "150 K": 0.5, "200 K": 0.595, "250 K": 0.665, "300 K": 0.717, "400 K": 0.788, "500 K": 0.832, "600 K": 0.861}}, "dielectric_response": {"method": "Perturbation theory in r²SCAN+rVV10 by our DFT code, on a shifted 2×2×2 mesh, with the ions' part from the harmonic modes at Γ. One soft mode can dominate that part in a cell.", "known_error": "These weren't themselves checked against measurements. In 356 oxide cells both constants were a median 2% above those of a method in VASP, whose static constant erred by about 25% against measured oxides. That one was 1.6 to 1.8 times too high for five of nine films with much La or Zr, and only 0.4 to 0.6 of the four highest measured constants, those of Nb₂O₅, SrTa₂O₆, LaLuO₃ and a bismuth borate.", "electronic_dielectric_constant": 3.25, "static_dielectric_constant": 10.3, "mean_born_charges_e": {"La": 4.01, "N": -2.34, "O": -2.04, "Si": 3.35, "Zr": 4.67}}, "run_times": ["r²SCAN+rVV10 relaxation, perturbation theory with a field and Allen–Feldman sums in our DFT code (103 atoms): 569 s on 16 vCPUs (AMD EPYC)."]}